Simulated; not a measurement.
{"film": "amorphous InGaZnO₄ of low density (5.53 g/cm³)", "defect": "one added Cl", "series": "Added Cl atoms in amorphous InGaZnO₄ of low density (5.53 g/cm³), from site to site", "method": "Plane-wave PAW DFT in our DFT code, at the one k-point (¼, ¼, ¼) and at the film's own fixed lattice. r²SCAN found the structures, with the middle of a smooth cutoff at 330 eV in the searches and then at 540 eV. HSE06, DD-PBE0 and HISS are single points at those structures, at 510 eV. DD-PBE0 has 1/ε∞ = 0.292 of exact exchange, by the film's calculated ε∞, and HISS is a double range-separated hybrid. An even number of electrons was relaxed without spin, and then tested for a lower magnetic state in r²SCAN, but not in the hybrids. \"HSE06, relaxed\" is no single point, but has each structure converged again in HSE06. At each charge DFT relaxed starting structures about the site. Where a first round of those gave a form of the wanted sort, with an even number of electrons, a learned potential proposed more. The lowest form of that sort was taken, which needn't be the lowest in the cell. Where hops were searched, it then settled, step by step, into any lower minimum that it reaches with its charge kept, either over less than 0.2 eV or, if that minimum is no hop away, by a way no higher than its lowest hop. The film wasn't annealed about it. Only the ion Cl⁻ was searched, between the film's atoms or in the place of an O that it pushes out. The first starts lay within about 3.5 Å of the chosen O, and were followed wherever they relaxed to. A formation energy has the Fermi level at the same method's conduction edge, counts Cl from ½Cl₂ at rest, and has Kumagai and Oba's correction for a charge's images. The edges are from a 2×2×2 mesh through Γ. Electrons that spread over more than a quarter of the atoms are the band's, and give no value. Atoms' charges and spins, lengths and harmonic wavenumbers are r²SCAN's, the last with all but the defect's own atoms held. A free energy adds the ideal gases, those atoms' modes and an O₂'s spin states, less the chosen O's three modes for each O of the film that those atoms include or replace, and no other change in the film's vibrations or edges. To see whether the glass itself had relaxed, each of r²SCAN's forms was undone and relaxed, which can miss a gain. A form one hop away wasn't, and may include one. It's the end of a hop that was recorded, and others may end lower. In, Ga and Zn count as bonded to O, F or N within 2.65, 2.35 and 2.5 Å, and to Cl within 0.35 more. Two anions are bonded within 2.1 Å, or 2.3 with Cl. A metal's count of O leaves out an added O₂. Its bond to O is broken or made if it passes that length by 0.15 Å on both sides. Coordinates are in Å from the middle of the defect's anions, or from the O that has most of a lone hole, as are a form's distances to the chosen site and to other forms. The film's change leaves out any atom that is added or taken out, with its bonds.", "film's_making": "The film is modelled by 8 cubic, periodic and stoichiometric cells of 168 atoms, with no surface and no hydrogen of their own. A learned potential cooled each from a melt, at 10 K/ps from 1,900 to 700 K, in a swollen box that it then released, which left it less dense, with wider voids. r²SCAN relaxed the cells to zero pressure, though a cube keeps a shear stress of about 1 GPa, and aged them: it put a vacancy (neutral, and +2) or a proton at each O, or a hydride beside each metal atom, relaxed, undid that and relaxed again, and kept any form that was over 0.04 eV lower with no O–O or metal–metal bond. A wider search can still find lower ones. A sputtered or ALD film isn't made so, and its structure may differ.", "known_errors": "At 30 sites of ten such defects in three compositions, r²SCAN's search was repeated with up to twice the starts and other random shakes. Of their 55 forms, 51 kept their energy within 0.05 eV. The other four differed by 0.3 to 0.5 eV (20 to 35% of r²SCAN's mean gap), two each way, so a search can miss a lower form. In cells four times as large, relaxed again in r²SCAN at the lower cutoff and with no new search, 55 formation energies moved by 0.13 eV, and 39 levels by 0.12 (root mean squares; both about 9% of that gap). Those of charged added O, of two holes and of two trapped electrons moved by up to 0.5. At the same structures, 16 r²SCAN levels differed in VASP by 0.04 eV, and 47 formation energies by 0.08 (root mean squares; 3 and 6% of that gap).", "lab_check": "No energy or level of this defect in an amorphous film was compared with a measurement, so those and their trends with composition are unchecked. In crystals, the enthalpies of making ZnCl₂, GaCl₃ and InCl₃ from their metals' oxides and Cl₂, with O₂ given off, were compared with measured ones, at 298 K and with r²SCAN's harmonic modes. HSE06's were 0.06 eV off for each Cl (a root mean square; 25% of these small enthalpies), within our bar of 0.2 eV, r²SCAN's 28%, DD-PBE0's 24% and HISS's 9%. HSE06's changes between metals were off by 12% of the measured changes, within our bar of 50%. None has dispersion, which would lower these open crystals, so errors may cancel there. HSE06's gap of amorphous InGaZnO₄ is 21% under measured ones, and DD-PBE0's and HISS's are 8 to 9% over.", "cell": {"atoms": "In24 Ga24 Zn24 O96", "side_Å": 13.14, "film's_density_g/cm³": 5.53}, "site": "cell 7, site 136, an O that was chosen at random, apart from its cell's others", "cell's_gap_eV": {"r²SCAN": 1.52, "HSE06": 2.67, "DD-PBE0": 3.78, "HISS": 3.57, "HSE06, relaxed": 2.71}, "calculated_static_permittivity_in_the_correction": 11.0, "charges": [{"charge": "−1", "starting_structures": "54", "it_is": "a chloride ion", "its_anions": [{"atom": "Cl", "its_metals_(and_how_many_O_each_has)": "In at 2.55 Å (5 O), In at 2.71 Å (5 O)", "Bader_charge_e": -0.66}], "from_the_chosen_site_Å": 6.62, "film's_change": {"furthest_move": "O by 0.86 Å", "move_over_0.5_Å": "1 O and 1 Zn", "bonds_broken": "1 Zn–O", "bonds_made": "1 Zn–O"}, "atoms_within_3.5_Å_xyz": "Cl 0.00 0.00 0.00; In 1.23 1.27 1.85; In -2.20 0.96 1.26; O -1.27 -2.52 -0.73; O -1.77 2.39 -0.14; O 2.29 0.44 -1.95; Zn -1.85 1.55 -1.90; O -0.62 1.01 2.85; Ga 3.12 -0.29 -0.52; O 1.63 -0.72 2.72; O 3.09 0.92 0.87; O 2.68 -2.09 -0.10; O -3.37 -0.57 0.00; Ga -2.67 -1.64 -1.38; O -2.29 -0.29 -2.62", "its_own_atoms'_wavenumbers_cm⁻¹": [239, 198, 117], "formation_energy_eV": {"r²SCAN": -1.33, "HSE06": -1.19, "DD-PBE0": -1.7, "HISS": -1.67}, "of_which_the_images'_correction_in_r²SCAN_eV": 0.14, "to_add_for_a_free_energy_eV": {"against": "1 bar of Cl₂", "100 °C": 0.33}}], "notes": ["At charge −1, relaxing in HSE06 led to another structure, with a move of 0.6 Å, so that has no value."], "note_on_the_runs": "A run of rough relaxations has up to four, with the time of all and the steps of the longest.", "run_times": ["rough r²SCAN relaxations of a search, in our DFT code, 16 runs (168 to 169 atoms): 133 to 3,016 s each on 4 vCPUs (AMD EPYC, Intel Xeon).", "relaxations with a learned potential, and not DFT (169 atoms): 7 s on one shared H100.", "r²SCAN relaxation and single point, in our DFT code, 2 runs (168 to 169 atoms): 217 to 252 s each on 8 vCPUs (AMD EPYC).", "single points in HSE06, DD-PBE0, HISS, with the search for lower states, in our DFT code (169 atoms): 43 s on one H100.", "HSE06 relaxation and single point, in our DFT code (169 atoms): 26 s on one H100.", "r²SCAN force constants by finite differences, in our DFT code, 2 runs (168 to 169 atoms): 253 to 400 s each on 8 vCPUs (AMD EPYC, Intel Xeon).", "the molecule Cl₂ in each method, with its modes, in our DFT code (2 atoms): 701 s on 8 vCPUs (Intel Xeon).", "rough r²SCAN relaxations of a search, in our DFT code (168 atoms): 57 s on 8 vCPUs (AMD EPYC).", "single points in HSE06, DD-PBE0, HISS, with the search for lower states, in our DFT code (168 atoms): 45 s on one H200.", "HSE06 relaxation and single point, in our DFT code (168 atoms): 27 s on one H200.", "single points in r²SCAN, HSE06, DD-PBE0, HISS, with the search for lower states, in our DFT code (168 atoms): 142 s on one H200.", "single points in HSE06, with the search for lower states, in our DFT code (168 atoms): 36 s on one H200."]}